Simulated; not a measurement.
{"formula": "CsNaSnO3", "space_group": "Cmcm", "property": "core-level binding energy in X-ray photoemission", "of": {"line": "Cs 3d5/2"}, "method": {"name": "HSE06 without the valence electrons' spin–orbit coupling, with a core electron taken out of one atom in a supercell of 36 atoms, and the valence electrons relaxed (ΔSCF)", "program": "dft", "known_error": "In our tests without moments, this calculation in HSE06 put 15 measured lines of elements past Ti too low by 0.4 to 2.8 eV, and in our runs it put the 3d lines of Ba and Cs about 5 eV below estimates that add r²SCAN's shift to the metal's measured line, so only differences between one element's crystals should be set against measurements."}, "notes": ["The hole leaves the supercell charged. The DFT code adds 0.75 eV for its periodic images, with the electrons' permittivity of 3.0 to 3.5 that it gives in r²SCAN.", "Counted from the valence band's top, an energy tells as much of that top as of the atom's charge, and a spectrum that is counted from the Fermi level would lie higher.", "The energies are the calculation's own, with no measured line to set their scale. In the supercell, the DFT code's search for a lower state of the electrons was off. Satellites, vibrations and surfaces are left out.", "The remaining notes are on the crystal's structure and ground state.", "The gap in r²SCAN is typically 20 to 30% too narrow, by our tests."], "structure": {"cell": {"a": 6.118, "b": 11.572, "c": 5.837}, "sites": [["Cs", "4c", 0, 0.2311, 0.25], ["Na", "4c", 0, 0.9217, 0.25], ["Sn", "4c", 0, 0.5541, 0.25], ["O", "4c", 0, 0.7212, 0.25], ["O", "8e", 0.2811, 0, 0]], "relaxed_in": "r²SCAN", "starting_structure": "a calculated one from the Open Quantum Materials Database"}, "values": {"binding_energy_from_the_valence_band_top_eV": 718.4, "counted_from": "the valence band's top"}, "ground_state": {"method": "r²SCAN", "program": "dft", "energy_above_hull_meV_per_atom": 48, "magnetic_order": "none"}, "notes_on_the_results": {"notes": ["The same calculation in plain r²SCAN gives 722.21 eV. Part of that difference is the core's own, and alike in all of the element's crystals.", "The remaining notes are on the crystal's structure and ground state.", "The crystal's relaxation began in space group C2/c with 12 atoms in the primitive cell, and ended within 0.03 Å of the higher symmetry of space group Cmcm."]}, "run_times": {"this_property": ["HSE06 single point (12 atoms, 3×3×3 k-mesh): 12 s on 16 vCPUs (Intel Xeon).", "r²SCAN DFPT permittivity and Born charges with their ground state (12 atoms, 90 k-points, further k-points of its own for the field's response): 31 s on 16 vCPUs (Intel Xeon).", "pydefect, image-charge correction: 2 s on 4 vCPUs (AMD EPYC).", "HSE06 ΔSCF core-level binding energy from a ground state and a spin-polarised core-hole run (36 atoms, 9 k-points): 11 min on 16 vCPUs (Intel Xeon).", "r²SCAN single point (12 atoms, 3×3×3 k-mesh): 6 s on 4 vCPUs (Intel Xeon).", "r²SCAN ΔSCF core-level binding energy from a ground state and a spin-polarised core-hole run (36 atoms, 9 k-points): 34 s on 16 vCPUs (Intel Xeon).", "Together these used 3.3 vCPU-hours."]}}